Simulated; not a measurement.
{"material": "Ni₃Sn₄ on AlN(0001)", "family": "contacts to nitride semiconductors", "design": {"semiconductor": "AlN", "face": "(0001)", "contact": "Ni3Sn4"}, "name": "Ni₃Sn₄ on AlN(0001)", "semiconductor": "AlN", "semiconductor_face": "(0001)", "contact": "Ni3Sn4", "contact_structure": "relaxed from COD 2106093", "contact_space_group": "C2/m", "spin": "none, so any magnetic order is left out", "terminating_element": null, "segregated_element": null, "method": "Periodic cells of alternating semiconductor and contact, each with two interfaces and its own orientation of the contact, which takes the strain. The learned potential PET-MAD chose each cell's endings and arrangement. Our DFT code then relaxed all but the semiconductor's middle in r²SCAN (PAW, 480 eV). A barrier joins r²SCAN's Fermi level to the bulk's HSE06 band edges through the electrostatic potential in that middle, with spin–orbit coupling in the valence edge. It is the named face's, and the interface energy is the mean of that face's and the opposite one's. The interface energy is against the bulk semiconductor and the strained contact, whose strain energy is the learned potential's, at the chemical potentials given, which are in the middle of any range that is left free, and against the pure element for any added atoms. That with no reservoir has each cell at the potentials that favour it least, of those that the two crystals allow. A relaxation has settled once its forces are under 0.12 eV/Å and the next step promises under 0.03 eV, or once they are under 0.35 eV/Å and two steps have gained under 0.03 eV.", "check_against_measurements": {"summary": "This method failed its comparison with measurements on such contacts. Against published electron barriers of 13 contacts on GaN and AlN, it was 1.16 eV off (root mean square), though studies of n-type and p-type layers differ by more than that among themselves. Within one study, the difference between two contacts was 1.00 eV off, which is worse than the 0.42 eV of predicting none. AlGaN₂, BN, most compounds and interface energies are unchecked. That comparison came before the search was made to favour stoichiometric faces, and a rerun of most of its cases was still worse than predicting none. The calculated gaps of GaN and AlN are 3.15 and 5.61 eV, against a measured 3.43 (Liu et al., MRS Proceedings) and 6.02 (Physical Review B 82, 075208, 2010). So these values are this method's, and aren't known to be a real contact's.", "properties": {}}, "notes": ["on this polar face the barrier is rough, as the potential's slope in the semiconductor's middle is followed in a straight line to the face", "every interface is clean and at 0 K; the search lets the outer 3 to 4 Å of each crystal mix, which for a reactive metal can take up most or all of the contact, as that may be only 11 Å thick", "the search is short and can miss the lowest arrangement, and the barriers have no image lowering or band bending", "the k-mesh is shifted to leave out the zone's centre, so states at a band's very edge aren't sampled; a negative barrier means that the Fermi level lies in the band, and its size is rough", "VASP supplied the band edges' small steps from the k-mesh to the true extrema, and the spin–orbit shift", "in choosing the cells, any more or less N than a stoichiometric face has was priced at whichever end of the semiconductor's range of chemical potentials favours it least", "the search could add or remove outer atoms, so the element that meets the contact needn't be the one that usually ends this face"], "electron_barrier_eV": 2.49, "hole_barrier_eV": 3.11, "hse06_band_gap_eV": 5.61, "interface_energy_J_per_m2": 2.05, "interface_energy_with_no_reservoir_J_per_m2": 2.09, "values_are": "means over the cells", "cells_without_a_result": 0, "barrier_standard_error_eV": 0.19, "barrier_standard_error_is": "from the 0.27 eV by which such a contact's cells usually scatter", "chemical_potentials_against_the_elements_eV": {"Al": -1.63, "N": -1.63, "Ni": -0.29, "Sn": -0.21}, "cells": [{"contact_face": "(201)", "contact_strains_percent": [3.3, -0.1], "area_angstrom2": 75.2, "formula": "Al81N81Ni24Sn32", "electron_barrier_eV": 2.33, "hole_barrier_eV": 3.28, "interface_energy_J_per_m2": 2.01, "rough_electron_barrier_at_the_opposite_face_eV": 3.08, "k_mesh": [4, 4, 1], "largest_force_eV_per_angstrom": 0.079, "relaxation_settled": true, "thickest_mixed_layer_angstrom": 0.0, "contact_atoms": 56, "contact_atoms_over_3.6_angstrom_from_the_semiconductors": 38, "structure_from_the_learned_potential": {"lattice_angstrom": [[-1.553, 8.069, 0.0], [-9.318, 0.0, 0.0], [3.737, 1.447, 36.352]], "species": ["Ni", "Sn", "Ni", "Sn", "Ni", "Ni", "Sn", "Sn", "Sn", "Sn", "Ni", "Ni", "Sn", "Sn", "N", "N", "N", "N", "N", "N", "N", "N", "N", "Al", "Al", "Al", "Al", "Al", "Al", "Al", "Al", "Al", "N", "N", "N", "N", "N", "N", "N", "N", "N", "Al", "Al", "Al", "Al", "Al", "Al", "Al", "Al", "Al", "N", "N", "N", "N", "N", "N", "N", "N", "N", "Al", "Al", "Al", "Al", "Al", "Al", "Al", "Al", "Al", "N", "N", "N", "N", "N", "N", "N", "N", "N", "Al", "Al", "Al", "Al", "Al", "Al", "Al", "Al", "Al", "N", "N", "N", "N", "N", "N", "N", "N", "N", "Al", "Al", "Al", "Al", "Al", "Al", "Al", "Al", "Al", "N", "N", "N", "N", "N", "N", "N", "N", "N", "Al", "Al", "Al", "Al", "Al", "Al", "Al", "Al", "Al", "N", "N", "N", "N", "N", "N", "N", "N", "N", "Al", "Al", "Al", "Al", "Al", "Al", "Al", "Al", "Al", "N", "N", "N", "N", "N", "N", "N", "N", "N", "Al", "Al", "Al", "Al", "Al", "Al", "Al", "Al", "Al", "N", "N", "N", "N", "N", "N", "N", "N", "N", "Al", "Al", "Al", "Al", "Al", "Al", "Al", "Al", "Al", "Ni", "Sn", "Ni", "Sn", "Ni", "Ni", "Sn", "Sn", "Sn", "Sn", "Ni", "Ni", "Sn", "Sn", "Ni", "Ni", "Sn", "Sn", "Ni", "Ni", "Sn", "Sn", "Sn", "Sn", "Ni", "Ni", "Sn", "Sn", "Ni", "Ni", "Sn", "Sn", "Ni", "Ni", "Sn", "Sn", "Sn", "Sn", "Ni", "Ni", "Sn", "Sn"], "cartesian_positions_angstrom": [[-9.684, 7.888, -14.397], [-2.868, 7.576, -14.393], [-9.0, 3.807, -14.288], [-2.219, 3.282, -14.119], [-4.526, 4.694, -13.785], [-3.48, 0.967, -13.85], [-9.165, 5.743, -12.555], [-8.035, 2.129, -12.515], [-6.07, 6.215, -12.488], [-5.023, 2.495, -12.473], [-6.374, 0.021, -12.345], [-10.758, 7.876, -12.184], [-2.848, 5.582, -12.228], [-2.007, 1.088, -11.852], [-6.181, 5.449, -10.328], [-6.207, 0.012, -10.318], [-9.306, 5.358, -10.334], [-7.812, 2.674, -10.32], [-4.693, 2.695, -10.266], [-1.611, 2.579, -10.236], [-1.567, 8.046, -10.206], [-3.036, 0.069, -10.179], [-3.086, 5.365, -10.163], [-7.737, 4.487, -9.774], [-9.294, 7.167, -9.721], [-6.257, 1.777, -9.7], [-4.692, 4.491, -9.692], [-6.204, 7.233, -9.693], [-1.51, 4.412, -9.705], [-9.318, 1.772, -9.632], [-3.088, 7.17, -9.564], [-3.189, 1.834, -9.514], [-7.752, 4.482, -7.843], [-9.308, 7.162, -7.802], [-6.224, 1.796, -7.794], [-4.665, 4.482, -7.791], [-6.206, 7.191, -7.791], [-1.537, 4.457, -7.803], [-9.318, 1.787, -7.752], [-3.102, 7.164, -7.706], [-3.134, 1.811, -7.676], [-9.303, 5.372, -7.205], [-6.217, 5.39, -7.201], [-7.766, 2.701, -7.186], [-6.216, 0.001, -7.187], [-3.097, 5.355, -7.173], [-10.85, 8.058, -7.158], [-4.698, 2.705, -7.141], [-1.546, 2.687, -7.144], [-4.664, 8.065, -7.138], [-7.766, 8.07, -5.286], [-7.765, 2.696, -5.287], [-9.313, 5.375, -5.298], [-4.662, 8.065, -5.256], [-4.674, 2.695, -5.259], [-6.216, 5.382, -5.295], [0.009, -0.004, -5.267], [-1.55, 2.689, -5.261], [-3.103, 5.366, -5.278], [-9.313, 7.166, -4.681], [-9.313, 1.792, -4.676], [-1.547, 4.482, -4.676], [-6.217, 7.171, -4.678], [-6.221, 1.792, -4.675], [-7.764, 4.484, -4.683], [-3.102, 7.167, -4.68], [-3.111, 1.795, -4.676], [-4.664, 4.488, -4.676], [-9.318, 7.173, -2.781], [-9.318, 1.793, -2.781], [-1.553, 4.483, -2.781], [-6.212, 7.173, -2.781], [-6.212, 1.793, -2.781], [-7.765, 4.483, -2.781], [-3.106, 7.173, -2.781], [-3.106, 1.793, -2.781], [-4.659, 4.483, -2.781], [-7.765, 8.069, -2.193], [-7.765, 2.69, -2.193], [-9.318, 5.38, -2.193], [-4.659, 8.069, -2.193], [-4.659, 2.69, -2.193], [-6.212, 5.38, -2.193], [0.0, 0.0, -2.193], [-1.553, 2.69, -2.193], [-3.106, 5.38, -2.193], [-7.765, 8.069, -0.294], [-7.765, 2.69, -0.294], [-9.318, 5.38, -0.294], [-4.659, 8.069, -0.294], [-4.659, 2.69, -0.294], [-6.212, 5.38, -0.294], [0.0, 0.0, -0.294], [-1.553, 2.69, -0.294], [-3.106, 5.38, -0.294], [-9.318, 7.173, 0.294], [-9.318, 1.793, 0.294], [-1.553, 4.483, 0.294], [-6.212, 7.173, 0.294], [-6.212, 1.793, 0.294], [-7.765, 4.483, 0.294], [-3.106, 7.173, 0.294], [-3.106, 1.793, 0.294], [-4.659, 4.483, 0.294], [-9.318, 7.173, 2.193], [-9.318, 1.793, 2.193], [-1.553, 4.483, 2.193], [-6.212, 7.173, 2.193], [-6.212, 1.793, 2.193], [-7.765, 4.483, 2.193], [-3.106, 7.173, 2.193], [-3.106, 1.793, 2.193], [-4.659, 4.483, 2.193], [-7.765, 8.069, 2.781], [-7.765, 2.69, 2.781], [-9.318, 5.38, 2.781], [-4.659, 8.069, 2.781], [-4.659, 2.69, 2.781], [-6.212, 5.38, 2.781], [0.0, 0.0, 2.781], [-1.553, 2.69, 2.781], [-3.106, 5.38, 2.781], [-7.759, 8.067, 4.696], [-7.756, 2.692, 4.702], [-9.309, 5.378, 4.692], [-4.668, 8.069, 4.68], [-4.665, 2.692, 4.69], [-6.209, 5.382, 4.691], [0.002, -0.002, 4.699], [-1.556, 2.689, 4.694], [-3.114, 5.382, 4.686], [-9.308, 7.17, 5.26], [-9.314, 1.797, 5.248], [-1.558, 4.493, 5.24], [-6.207, 7.169, 5.279], [-6.204, 1.785, 5.268], [-7.751, 4.49, 5.268], [-3.123, 7.177, 5.251], [-3.119, 1.787, 5.252], [-4.665, 4.482, 5.269], [-1.562, 4.504, 7.142], [-3.135, 7.189, 7.157], [-3.127, 1.787, 7.16], [-9.308, 1.805, 7.174], [-9.305, 7.164, 7.184], [-4.665, 4.478, 7.19], [-7.738, 4.491, 7.203], [-6.202, 1.773, 7.205], [-6.203, 7.165, 7.204], [-1.581, 2.707, 7.656], [-1.566, 8.055, 7.671], [-7.744, 2.694, 7.695], [-9.322, 5.362, 7.719], [-3.117, 5.4, 7.723], [-4.654, 2.691, 7.758], [-7.748, 8.044, 7.77], [-3.12, 0.015, 7.788], [-6.184, 5.391, 7.809], [-1.578, 2.707, 9.54], [-1.571, 8.067, 9.571], [-3.124, 5.433, 9.619], [-9.33, 5.331, 9.647], [-7.742, 2.687, 9.666], [-4.671, 2.68, 9.708], [-7.768, 8.017, 9.729], [-3.138, 0.058, 9.738], [-6.166, 5.38, 9.783], [-9.35, 1.788, 9.994], [-9.38, 7.133, 10.14], [-7.758, 4.499, 10.211], [-6.201, 1.749, 10.22], [-1.628, 4.461, 10.228], [-3.119, 7.223, 10.27], [-3.078, 1.874, 10.309], [-4.571, 4.468, 10.332], [-6.193, 7.175, 10.476], [-7.858, 2.631, 11.798], [-1.578, 6.204, 12.487], [-2.831, 3.73, 12.497], [-0.896, 2.003, 12.556], [-3.643, 7.738, 12.737], [-6.317, 7.205, 13.05], [-6.884, 0.652, 13.093], [-7.649, 4.84, 13.149], [-4.562, 5.39, 13.307], [-3.852, 1.51, 13.401], [-8.439, 2.475, 14.362], [-9.24, 6.54, 14.389], [-1.28, 4.131, 14.656], [-0.512, 0.058, 14.772], [-3.767, 3.536, 15.052], [-4.564, 7.564, 15.08], [-6.178, 2.964, 15.534], [-6.979, 7.022, 15.637], [-7.483, 0.596, 15.874], [-8.256, 4.63, 15.827], [-2.922, 1.591, 16.624], [-3.709, 5.629, 16.596], [-9.253, 2.318, 16.894], [-10.027, 6.355, 16.944], [-4.623, 3.329, 17.695], [-5.39, 7.382, 17.717], [-5.918, 0.978, 17.962], [-6.699, 4.972, 17.935], [-9.168, 4.436, 18.385], [-8.378, 0.387, 18.431], [-2.315, 3.805, 18.94], [-3.066, 7.862, 19.014], [-3.599, 1.444, 19.299], [-4.397, 5.494, 19.213], [-8.324, 2.532, 19.866], [-9.067, 6.515, 19.986], [-5.251, 3.23, 20.352], [-6.066, 7.204, 20.364], [-10.032, 4.208, 20.899], [-9.164, 0.196, 21.003], [-1.976, 1.766, 21.396], [-2.89, 5.751, 21.295]]}, "structure_relaxed_in_r2scan": {"lattice_angstrom": [[-1.553, 8.069, 0.0], [-9.318, 0.0, 0.0], [3.766, 1.428, 36.371]], "species": ["Ni", "Sn", "Ni", "Sn", "Ni", "Ni", "Sn", "Sn", "Sn", "Sn", "Ni", "Ni", "Sn", "Sn", "N", "N", "N", "N", "N", "N", "N", "N", "N", "Al", "Al", "Al", "Al", "Al", "Al", "Al", "Al", "Al", "N", "N", "N", "N", "N", "N", "N", "N", "N", "Al", "Al", "Al", "Al", "Al", "Al", "Al", "Al", "Al", "N", "N", "N", "N", "N", "N", "N", "N", "N", "Al", "Al", "Al", "Al", "Al", "Al", "Al", "Al", "Al", "N", "N", "N", "N", "N", "N", "N", "N", "N", "Al", "Al", "Al", "Al", "Al", "Al", "Al", "Al", "Al", "N", "N", "N", "N", "N", "N", "N", "N", "N", "Al", "Al", "Al", "Al", "Al", "Al", "Al", "Al", "Al", "N", "N", "N", "N", "N", "N", "N", "N", "N", "Al", "Al", "Al", "Al", "Al", "Al", "Al", "Al", "Al", "N", "N", "N", "N", "N", "N", "N", "N", "N", "Al", "Al", "Al", "Al", "Al", "Al", "Al", "Al", "Al", "N", "N", "N", "N", "N", "N", "N", "N", "N", "Al", "Al", "Al", "Al", "Al", "Al", "Al", "Al", "Al", "N", "N", "N", "N", "N", "N", "N", "N", "N", "Al", "Al", "Al", "Al", "Al", "Al", "Al", "Al", "Al", "Ni", "Sn", "Ni", "Sn", "Ni", "Ni", "Sn", "Sn", "Sn", "Sn", "Ni", "Ni", "Sn", "Sn", "Ni", "Ni", "Sn", "Sn", "Ni", "Ni", "Sn", "Sn", "Sn", "Sn", "Ni", "Ni", "Sn", "Sn", "Ni", "Ni", "Sn", "Sn", "Ni", "Ni", "Sn", "Sn", "Sn", "Sn", "Ni", "Ni", "Sn", "Sn"], "cartesian_positions_angstrom": [[-9.711, 7.907, -14.396], [-2.898, 7.587, -14.374], [-9.015, 3.816, -14.28], [-2.242, 3.282, -14.139], [-4.534, 4.688, -13.748], [-3.546, 0.951, -13.813], [-9.167, 5.756, -12.551], [-8.049, 2.121, -12.531], [-6.09, 6.242, -12.53], [-5.059, 2.51, -12.464], [-6.382, 0.033, -12.315], [-10.779, 7.888, -12.156], [-2.822, 5.589, -12.225], [-2.025, 1.094, -11.863], [-6.182, 5.456, -10.298], [-6.211, 0.016, -10.276], [-9.296, 5.363, -10.3], [-7.818, 2.676, -10.291], [-4.703, 2.699, -10.24], [-1.613, 2.583, -10.216], [-1.553, 8.042, -10.166], [-3.032, 0.074, -10.158], [-3.082, 5.369, -10.149], [-7.733, 4.49, -9.771], [-9.288, 7.163, -9.708], [-6.264, 1.783, -9.696], [-4.691, 4.498, -9.701], [-6.202, 7.236, -9.698], [-1.504, 4.416, -9.708], [-9.321, 1.772, -9.634], [-3.084, 7.173, -9.568], [-3.192, 1.838, -9.516], [-7.747, 4.48, -7.82], [-9.306, 7.161, -7.775], [-6.225, 1.795, -7.774], [-4.662, 4.484, -7.779], [-6.203, 7.193, -7.777], [-1.533, 4.46, -7.788], [-9.319, 1.786, -7.736], [-3.1, 7.164, -7.695], [-3.133, 1.811, -7.666], [-9.299, 5.369, -7.206], [-6.213, 5.392, -7.206], [-7.766, 2.701, -7.187], [-6.212, 0.002, -7.188], [-3.095, 5.355, -7.179], [-10.849, 8.058, -7.162], [-4.697, 2.708, -7.147], [-1.546, 2.688, -7.15], [-4.662, 8.066, -7.145], [-7.764, 8.072, -5.277], [-7.765, 2.695, -5.277], [-9.313, 5.375, -5.288], [-4.659, 8.067, -5.251], [-4.673, 2.696, -5.254], [-6.213, 5.384, -5.288], [0.009, -0.003, -5.261], [-1.55, 2.689, -5.256], [-3.101, 5.367, -5.272], [-9.311, 7.167, -4.688], [-9.313, 1.792, -4.683], [-1.546, 4.482, -4.682], [-6.215, 7.172, -4.684], [-6.219, 1.793, -4.681], [-7.762, 4.485, -4.689], [-3.101, 7.166, -4.687], [-3.111, 1.796, -4.684], [-4.663, 4.489, -4.683], [-9.318, 7.173, -2.781], [-9.318, 1.793, -2.781], [-1.553, 4.483, -2.781], [-6.212, 7.173, -2.781], [-6.212, 1.793, -2.781], [-7.765, 4.483, -2.781], [-3.106, 7.173, -2.781], [-3.106, 1.793, -2.781], [-4.659, 4.483, -2.781], [-7.765, 8.069, -2.193], [-7.765, 2.69, -2.193], [-9.318, 5.38, -2.193], [-4.659, 8.069, -2.193], [-4.659, 2.69, -2.193], [-6.212, 5.38, -2.193], [0.0, 0.0, -2.193], [-1.553, 2.69, -2.193], [-3.106, 5.38, -2.193], [-7.765, 8.069, -0.294], [-7.765, 2.69, -0.294], [-9.318, 5.38, -0.294], [-4.659, 8.069, -0.294], [-4.659, 2.69, -0.294], [-6.212, 5.38, -0.294], [0.0, 0.0, -0.294], [-1.553, 2.69, -0.294], [-3.106, 5.38, -0.294], [-9.318, 7.173, 0.294], [-9.318, 1.793, 0.294], [-1.553, 4.483, 0.294], [-6.212, 7.173, 0.294], [-6.212, 1.793, 0.294], [-7.765, 4.483, 0.294], [-3.106, 7.173, 0.294], [-3.106, 1.793, 0.294], [-4.659, 4.483, 0.294], [-9.318, 7.173, 2.193], [-9.318, 1.793, 2.193], [-1.553, 4.483, 2.193], [-6.212, 7.173, 2.193], [-6.212, 1.793, 2.193], [-7.765, 4.483, 2.193], [-3.106, 7.173, 2.193], [-3.106, 1.793, 2.193], [-4.659, 4.483, 2.193], [-7.765, 8.069, 2.781], [-7.765, 2.69, 2.781], [-9.318, 5.38, 2.781], [-4.659, 8.069, 2.781], [-4.659, 2.69, 2.781], [-6.212, 5.38, 2.781], [0.0, 0.0, 2.781], [-1.553, 2.69, 2.781], [-3.106, 5.38, 2.781], [-7.762, 8.066, 4.688], [-7.759, 2.692, 4.691], [-9.311, 5.377, 4.683], [-4.671, 8.07, 4.675], [-4.668, 2.692, 4.683], [-6.211, 5.383, 4.685], [-0.001, -0.002, 4.687], [-1.558, 2.689, 4.684], [-3.116, 5.382, 4.678], [-9.312, 7.169, 5.266], [-9.315, 1.797, 5.252], [-1.56, 4.493, 5.248], [-6.211, 7.168, 5.288], [-6.208, 1.784, 5.277], [-7.753, 4.488, 5.277], [-3.124, 7.177, 5.259], [-3.121, 1.788, 5.259], [-4.667, 4.482, 5.278], [-1.568, 4.503, 7.136], [-3.139, 7.19, 7.15], [-3.131, 1.79, 7.151], [-9.313, 1.806, 7.156], [-9.314, 7.162, 7.171], [-4.668, 4.476, 7.183], [-7.743, 4.486, 7.193], [-6.211, 1.771, 7.193], [-6.211, 7.163, 7.199], [-1.582, 2.705, 7.677], [-1.571, 8.059, 7.694], [-7.751, 2.69, 7.73], [-9.325, 5.36, 7.742], [-3.122, 5.402, 7.748], [-4.663, 2.688, 7.778], [-7.76, 8.041, 7.796], [-3.125, 0.017, 7.806], [-6.187, 5.386, 7.833], [-1.579, 2.711, 9.539], [-1.582, 8.073, 9.568], [-3.133, 5.439, 9.623], [-9.327, 5.331, 9.641], [-7.752, 2.684, 9.667], [-4.686, 2.676, 9.696], [-7.786, 8.013, 9.727], [-3.148, 0.066, 9.724], [-6.165, 5.375, 9.774], [-9.365, 1.786, 10.041], [-9.405, 7.133, 10.191], [-7.759, 4.504, 10.232], [-6.208, 1.746, 10.244], [-1.635, 4.462, 10.268], [-3.132, 7.23, 10.305], [-3.087, 1.885, 10.322], [-4.564, 4.455, 10.372], [-6.194, 7.176, 10.486], [-7.833, 2.638, 11.795], [-1.508, 6.232, 12.477], [-2.822, 3.706, 12.475], [-0.872, 2.002, 12.574], [-3.607, 7.727, 12.748], [-6.287, 7.217, 13.024], [-6.878, 0.647, 13.106], [-7.6, 4.83, 13.167], [-4.541, 5.386, 13.297], [-3.829, 1.503, 13.438], [-8.412, 2.493, 14.375], [-9.206, 6.517, 14.408], [-1.259, 4.151, 14.651], [-0.494, 0.055, 14.784], [-3.744, 3.547, 15.069], [-4.543, 7.572, 15.103], [-6.153, 2.966, 15.55], [-6.952, 7.024, 15.636], [-7.479, 0.582, 15.898], [-8.25, 4.634, 15.886], [-2.897, 1.6, 16.646], [-3.682, 5.636, 16.608], [-9.256, 2.32, 16.888], [-10.034, 6.352, 16.954], [-4.599, 3.338, 17.711], [-5.365, 7.387, 17.734], [-5.901, 0.987, 17.967], [-6.68, 4.976, 17.962], [-9.158, 4.432, 18.418], [-8.366, 0.394, 18.453], [-2.298, 3.798, 18.952], [-3.047, 7.864, 19.03], [-3.597, 1.435, 19.322], [-4.387, 5.493, 19.243], [-8.321, 2.523, 19.906], [-9.061, 6.51, 20.014], [-5.245, 3.223, 20.36], [-6.047, 7.203, 20.385], [-10.027, 4.199, 20.922], [-9.151, 0.189, 21.034], [-1.988, 1.771, 21.412], [-2.872, 5.748, 21.317]]}}, {"contact_face": "(100)", "contact_strains_percent": [3.3, 2.1], "area_angstrom2": 66.8, "formula": "Al72N72Ni29Sn36", "electron_barrier_eV": 2.66, "hole_barrier_eV": 2.95, "interface_energy_J_per_m2": 2.1, "rough_electron_barrier_at_the_opposite_face_eV": 3.04, "k_mesh": [6, 2, 1], "largest_force_eV_per_angstrom": 0.047, "relaxation_settled": true, "thickest_mixed_layer_angstrom": 0.0, "contact_atoms": 65, "contact_atoms_over_3.6_angstrom_from_the_semiconductors": 48, "structure_from_the_learned_potential": {"lattice_angstrom": [[0.0, 5.38, 0.0], [-12.424, 0.0, 0.0], [3.115, 2.42, 40.589]], "species": ["Sn", "Sn", "Sn", "Ni", "Ni", "Ni", "Sn", "Sn", "Sn", "Sn", "Sn", "Ni", "Sn", "N", "N", "N", "N", "N", "N", "N", "N", "Al", "Al", "Al", "Al", "Al", "Al", "Al", "Al", "N", "N", "N", "N", "N", "N", "N", "N", "Al", "Al", "Al", "Al", "Al", "Al", "Al", "Al", "N", "N", "N", "N", "N", "N", "N", "N", "Al", "Al", "Al", "Al", "Al", "Al", "Al", "Al", "N", "N", "N", "N", "N", "N", "N", "N", "Al", "Al", "Al", "Al", "Al", "Al", "Al", "Al", "N", "N", "N", "N", "N", "N", "N", "N", "Al", "Al", "Al", "Al", "Al", "Al", "Al", "Al", "N", "N", "N", "N", "N", "N", "N", "N", "Al", "Al", "Al", "Al", "Al", "Al", "Al", "Al", "N", "N", "N", "N", "N", "N", "N", "N", "Al", "Al", "Al", "Al", "Al", "Al", "Al", "Al", "N", "N", "N", "N", "N", "N", "N", "N", "Al", "Al", "Al", "Al", "Al", "Al", "Al", "Al", "N", "N", "N", "N", "N", "N", "N", "N", "Al", "Al", "Al", "Al", "Al", "Al", "Al", "Al", "Ni", "Ni", "Ni", "Ni", "Ni", "Ni", "Ni", "Sn", "Sn", "Sn", "Sn", "Sn", "Sn", "Ni", "Ni", "Ni", "Sn", "Sn", "Sn", "Sn", "Sn", "Sn", "Ni", "Ni", "Ni", "Ni", "Ni", "Ni", "Sn", "Sn", "Sn", "Sn", "Sn", "Sn", "Ni", "Ni", "Ni", "Sn", "Sn", "Sn", "Sn", "Sn", "Sn", "Ni", "Ni", "Ni", "Ni", "Ni", "Ni", "Sn", "Sn", "Sn"], "cartesian_positions_angstrom": [[-9.321, 2.315, -15.037], [-5.22, 2.324, -14.921], [-1.004, 2.32, -14.918], [-3.116, 1.216, -14.01], [-7.332, 1.068, -13.967], [-11.305, 1.066, -13.966], [-9.317, 5.338, -12.608], [-5.635, 5.289, -12.454], [-0.575, 5.287, -12.449], [-7.457, 2.946, -12.402], [-11.184, 2.944, -12.401], [-3.106, 5.361, -12.089], [-3.109, 2.837, -12.022], [-9.319, 0.021, -10.363], [-6.17, -0.003, -10.277], [-0.043, 5.376, -10.274], [-7.729, 2.703, -10.276], [-10.907, 2.702, -10.275], [-4.566, 2.669, -10.236], [-1.648, 2.669, -10.236], [-3.105, 5.35, -10.132], [-9.318, 1.806, -9.732], [-6.144, 1.79, -9.701], [-0.069, 1.79, -9.701], [-7.75, 4.522, -9.707], [-10.887, 4.52, -9.706], [-4.64, 4.45, -9.624], [-1.572, 4.449, -9.622], [-3.106, 1.722, -9.51], [-9.318, 1.801, -7.831], [-7.769, 4.497, -7.814], [-10.866, 4.497, -7.814], [-6.206, 1.795, -7.797], [-0.005, 1.794, -7.797], [-4.669, 4.469, -7.732], [-1.543, 4.468, -7.732], [-3.106, 1.773, -7.661], [-7.764, 2.696, -7.207], [-10.872, 2.697, -7.207], [-9.318, 0.012, -7.196], [-6.217, 0.005, -7.176], [-12.42, 0.004, -7.175], [-4.67, 2.682, -7.138], [-1.542, 2.682, -7.138], [-3.106, 5.35, -7.128], [-9.318, 0.006, -5.296], [-10.867, 2.693, -5.301], [-6.221, 5.381, -5.28], [-7.769, 2.694, -5.301], [-3.106, 5.364, -5.247], [-4.669, 2.684, -5.254], [0.008, 0.002, -5.279], [-1.543, 2.684, -5.254], [-10.867, 4.484, -4.684], [0.009, 1.792, -4.675], [-7.769, 4.484, -4.684], [-9.318, 1.798, -4.688], [-4.667, 4.479, -4.671], [-6.221, 1.792, -4.676], [-1.546, 4.479, -4.67], [-3.106, 1.787, -4.674], [-10.871, 4.483, -2.781], [0.0, 1.793, -2.781], [-7.765, 4.483, -2.781], [-9.318, 1.793, -2.781], [-4.659, 4.483, -2.781], [-6.212, 1.793, -2.781], [-1.553, 4.483, -2.781], [-3.106, 1.793, -2.781], [-9.318, 0.0, -2.193], [-10.871, 2.69, -2.193], [-6.212, 5.38, -2.193], [-7.765, 2.69, -2.193], [-3.106, 5.38, -2.193], [-4.659, 2.69, -2.193], [0.0, 0.0, -2.193], [-1.553, 2.69, -2.193], [-9.318, 0.0, -0.294], [-10.871, 2.69, -0.294], [-6.212, 5.38, -0.294], [-7.765, 2.69, -0.294], [-3.106, 5.38, -0.294], [-4.659, 2.69, -0.294], [0.0, 0.0, -0.294], [-1.553, 2.69, -0.294], [-10.871, 4.483, 0.294], [0.0, 1.793, 0.294], [-7.765, 4.483, 0.294], [-9.318, 1.793, 0.294], [-4.659, 4.483, 0.294], [-6.212, 1.793, 0.294], [-1.553, 4.483, 0.294], [-3.106, 1.793, 0.294], [-10.871, 4.483, 2.193], [0.0, 1.793, 2.193], [-7.765, 4.483, 2.193], [-9.318, 1.793, 2.193], [-4.659, 4.483, 2.193], [-6.212, 1.793, 2.193], [-1.553, 4.483, 2.193], [-3.106, 1.793, 2.193], [-9.318, 0.0, 2.781], [-10.871, 2.69, 2.781], [-6.212, 5.38, 2.781], [-7.765, 2.69, 2.781], [-3.106, 5.38, 2.781], [-4.659, 2.69, 2.781], [0.0, 0.0, 2.781], [-1.553, 2.69, 2.781], [-9.331, -0.0, 4.691], [-10.88, 2.69, 4.697], [-6.212, 5.379, 4.678], [-7.775, 2.69, 4.681], [-3.093, 5.379, 4.692], [-4.649, 2.69, 4.681], [-0.0, 0.0, 4.708], [-1.544, 2.69, 4.697], [-10.878, 4.477, 5.285], [-0.0, 1.791, 5.291], [-7.772, 4.487, 5.242], [-9.33, 1.794, 5.262], [-4.652, 4.487, 5.242], [-6.212, 1.8, 5.229], [-1.546, 4.477, 5.285], [-3.094, 1.794, 5.262], [-6.211, 1.808, 7.121], [-7.769, 4.496, 7.146], [-4.654, 4.496, 7.145], [-3.094, 1.795, 7.178], [-9.329, 1.794, 7.178], [-10.877, 4.469, 7.222], [-1.546, 4.469, 7.222], [-12.423, 1.79, 7.231], [-6.212, 0.023, 7.665], [-4.663, 2.699, 7.691], [-7.761, 2.699, 7.691], [-3.109, 0.003, 7.734], [-9.314, 0.003, 7.735], [-12.423, 5.378, 7.793], [-1.558, 2.673, 7.798], [-10.865, 2.673, 7.799], [-6.214, 0.051, 9.577], [-4.678, 2.717, 9.587], [-7.747, 2.717, 9.586], [-3.129, 5.373, 9.66], [-9.297, 5.373, 9.662], [-0.001, 5.359, 9.74], [-1.576, 2.643, 9.776], [-10.85, 2.644, 9.776], [-7.716, 4.491, 10.167], [-4.711, 4.492, 10.168], [-6.214, 1.833, 10.216], [-1.596, 4.48, 10.241], [-10.832, 4.48, 10.243], [-3.223, 1.765, 10.283], [-9.203, 1.765, 10.284], [-0.001, 1.752, 10.44], [-10.478, 2.821, 12.027], [-1.938, 2.82, 12.025], [-6.21, 0.109, 12.028], [-6.21, 2.973, 12.353], [-4.149, 1.496, 12.664], [-8.27, 1.498, 12.667], [0.002, 1.521, 12.896], [-0.001, 4.248, 12.939], [-8.461, 4.197, 12.924], [-3.96, 4.195, 12.924], [-2.117, 1.552, 14.265], [-10.302, 1.553, 14.266], [-6.208, 1.402, 14.328], [-12.42, 0.172, 15.133], [-8.321, 0.126, 15.132], [-4.095, 0.124, 15.132], [-2.045, 4.081, 15.937], [-6.209, 4.06, 15.901], [-10.371, 4.081, 15.937], [-4.12, 1.716, 17.096], [-8.297, 1.717, 17.096], [0.004, 1.73, 17.108], [-4.135, 4.406, 17.61], [-8.283, 4.407, 17.61], [0.003, 4.426, 17.625], [-2.062, 2.875, 18.367], [-6.208, 2.864, 18.328], [-10.353, 2.875, 18.368], [-2.069, 0.185, 18.888], [-6.21, 0.173, 18.855], [-10.352, 0.186, 18.888], [-4.138, 3.196, 20.021], [-8.279, 3.196, 20.022], [0.004, 3.212, 20.04], [-6.207, 1.751, 20.824], [-10.354, 1.772, 20.868], [-2.058, 1.771, 20.867], [-4.122, 0.357, 21.691], [-8.29, 0.356, 21.692], [-12.417, 0.372, 21.736], [-6.207, 3.318, 22.78], [-10.374, 3.327, 22.85], [-2.037, 3.327, 22.848], [-6.205, 0.709, 23.358], [-10.341, 0.721, 23.435], [-2.07, 0.722, 23.432], [-4.13, 4.474, 24.011], [-8.283, 4.474, 24.014], [-12.418, 4.516, 24.06], [-4.146, 1.836, 24.693], [-8.268, 1.834, 24.696], [0.006, 1.84, 24.819]]}, "structure_relaxed_in_r2scan": {"lattice_angstrom": [[0.0, 5.38, 0.0], [-12.424, 0.0, 0.0], [3.111, 2.425, 40.607]], "species": ["Sn", "Sn", "Sn", "Ni", "Ni", "Ni", "Sn", "Sn", "Sn", "Sn", "Sn", "Ni", "Sn", "N", "N", "N", "N", "N", "N", "N", "N", "Al", "Al", "Al", "Al", "Al", "Al", "Al", "Al", "N", "N", "N", "N", "N", "N", "N", "N", "Al", "Al", "Al", "Al", "Al", "Al", "Al", "Al", "N", "N", "N", "N", "N", "N", "N", "N", "Al", "Al", "Al", "Al", "Al", "Al", "Al", "Al", "N", "N", "N", "N", "N", "N", "N", "N", "Al", "Al", "Al", "Al", "Al", "Al", "Al", "Al", "N", "N", "N", "N", "N", "N", "N", "N", "Al", "Al", "Al", "Al", "Al", "Al", "Al", "Al", "N", "N", "N", "N", "N", "N", "N", "N", "Al", "Al", "Al", "Al", "Al", "Al", "Al", "Al", "N", "N", "N", "N", "N", "N", "N", "N", "Al", "Al", "Al", "Al", "Al", "Al", "Al", "Al", "N", "N", "N", "N", "N", "N", "N", "N", "Al", "Al", "Al", "Al", "Al", "Al", "Al", "Al", "N", "N", "N", "N", "N", "N", "N", "N", "Al", "Al", "Al", "Al", "Al", "Al", "Al", "Al", "Ni", "Ni", "Ni", "Ni", "Ni", "Ni", "Ni", "Sn", "Sn", "Sn", "Sn", "Sn", "Sn", "Ni", "Ni", "Ni", "Sn", "Sn", "Sn", "Sn", "Sn", "Sn", "Ni", "Ni", "Ni", "Ni", "Ni", "Ni", "Sn", "Sn", "Sn", "Sn", "Sn", "Sn", "Ni", "Ni", "Ni", "Sn", "Sn", "Sn", "Sn", "Sn", "Sn", "Ni", "Ni", "Ni", "Ni", "Ni", "Ni", "Sn", "Sn", "Sn"], "cartesian_positions_angstrom": [[-9.318, 2.361, -15.025], [-5.219, 2.36, -14.895], [-0.994, 2.36, -14.895], [-3.107, 1.232, -14.018], [-7.368, 1.073, -13.952], [-11.268, 1.073, -13.952], [-9.318, 5.32, -12.6], [-5.652, 5.289, -12.463], [-0.56, 5.289, -12.462], [-7.429, 2.968, -12.394], [-11.207, 2.968, -12.394], [-3.106, 5.36, -12.088], [-3.106, 2.852, -12.017], [-9.318, 0.026, -10.333], [-6.167, 0.0, -10.249], [-0.045, 5.38, -10.249], [-7.726, 2.705, -10.252], [-10.909, 2.705, -10.252], [-4.565, 2.672, -10.212], [-1.647, 2.672, -10.212], [-3.106, 5.35, -10.111], [-9.318, 1.812, -9.731], [-6.146, 1.791, -9.697], [-0.066, 1.791, -9.697], [-7.748, 4.524, -9.704], [-10.887, 4.524, -9.704], [-4.642, 4.454, -9.621], [-1.57, 4.454, -9.621], [-3.106, 1.721, -9.506], [-9.318, 1.804, -7.814], [-7.77, 4.499, -7.796], [-10.865, 4.499, -7.795], [-6.206, 1.796, -7.779], [-0.006, 1.796, -7.779], [-4.668, 4.469, -7.715], [-1.544, 4.469, -7.715], [-3.106, 1.772, -7.648], [-7.764, 2.699, -7.209], [-10.871, 2.698, -7.209], [-9.318, 0.015, -7.196], [-6.217, 0.006, -7.177], [-12.419, 0.006, -7.177], [-4.67, 2.683, -7.138], [-1.542, 2.683, -7.138], [-3.106, 5.348, -7.129], [-9.318, 0.007, -5.288], [-10.867, 2.694, -5.294], [-6.22, 5.383, -5.272], [-7.768, 2.694, -5.294], [-3.106, 5.366, -5.239], [-4.668, 2.685, -5.246], [0.008, 0.003, -5.272], [-1.544, 2.685, -5.246], [-10.867, 4.485, -4.689], [0.01, 1.793, -4.68], [-7.769, 4.485, -4.689], [-9.318, 1.798, -4.692], [-4.667, 4.481, -4.676], [-6.222, 1.793, -4.68], [-1.545, 4.481, -4.675], [-3.106, 1.788, -4.679], [-10.871, 4.483, -2.781], [0.0, 1.793, -2.781], [-7.765, 4.483, -2.781], [-9.318, 1.793, -2.781], [-4.659, 4.483, -2.781], [-6.212, 1.793, -2.781], [-1.553, 4.483, -2.781], [-3.106, 1.793, -2.781], [-9.318, 0.0, -2.193], [-10.871, 2.69, -2.193], [-6.212, 5.38, -2.193], [-7.765, 2.69, -2.193], [-3.106, 5.38, -2.193], [-4.659, 2.69, -2.193], [0.0, 0.0, -2.193], [-1.553, 2.69, -2.193], [-9.318, 0.0, -0.294], [-10.871, 2.69, -0.294], [-6.212, 5.38, -0.294], [-7.765, 2.69, -0.294], [-3.106, 5.38, -0.294], [-4.659, 2.69, -0.294], [0.0, 0.0, -0.294], [-1.553, 2.69, -0.294], [-10.871, 4.483, 0.294], [0.0, 1.793, 0.294], [-7.765, 4.483, 0.294], [-9.318, 1.793, 0.294], [-4.659, 4.483, 0.294], [-6.212, 1.793, 0.294], [-1.553, 4.483, 0.294], [-3.106, 1.793, 0.294], [-10.871, 4.483, 2.193], [0.0, 1.793, 2.193], [-7.765, 4.483, 2.193], [-9.318, 1.793, 2.193], [-4.659, 4.483, 2.193], [-6.212, 1.793, 2.193], [-1.553, 4.483, 2.193], [-3.106, 1.793, 2.193], [-9.318, 0.0, 2.781], [-10.871, 2.69, 2.781], [-6.212, 5.38, 2.781], [-7.765, 2.69, 2.781], [-3.106, 5.38, 2.781], [-4.659, 2.69, 2.781], [0.0, 0.0, 2.781], [-1.553, 2.69, 2.781], [-9.33, -0.001, 4.682], [-10.878, 2.69, 4.69], [-6.212, 5.376, 4.673], [-7.774, 2.688, 4.673], [-3.094, 5.378, 4.683], [-4.649, 2.688, 4.673], [0.0, -0.0, 4.698], [-1.545, 2.69, 4.69], [-10.877, 4.477, 5.292], [-0.0, 1.791, 5.297], [-7.774, 4.484, 5.249], [-9.328, 1.792, 5.27], [-4.65, 4.484, 5.249], [-6.212, 1.799, 5.236], [-1.547, 4.477, 5.292], [-3.095, 1.792, 5.27], [-6.212, 1.807, 7.116], [-7.774, 4.489, 7.14], [-4.65, 4.489, 7.14], [-3.096, 1.79, 7.172], [-9.328, 1.79, 7.171], [-10.876, 4.469, 7.212], [-1.548, 4.469, 7.212], [-12.424, 1.785, 7.218], [-6.212, 0.016, 7.672], [-4.662, 2.693, 7.716], [-7.762, 2.693, 7.716], [-3.109, -0.0, 7.763], [-9.315, -0.0, 7.763], [-12.424, 5.372, 7.816], [-1.558, 2.672, 7.813], [-10.866, 2.672, 7.812], [-6.212, 0.038, 9.545], [-4.675, 2.706, 9.596], [-7.749, 2.706, 9.596], [-3.129, 5.372, 9.673], [-9.294, 5.372, 9.673], [0.0, 5.351, 9.741], [-1.569, 2.646, 9.745], [-10.854, 2.646, 9.744], [-7.699, 4.487, 10.199], [-4.725, 4.487, 10.199], [-6.212, 1.801, 10.244], [-1.596, 4.471, 10.285], [-10.826, 4.47, 10.285], [-3.21, 1.769, 10.319], [-9.214, 1.77, 10.319], [0.001, 1.759, 10.438], [-10.467, 2.848, 12.093], [-1.952, 2.847, 12.09], [-6.21, 0.113, 12.187], [-6.209, 2.981, 12.341], [-4.153, 1.481, 12.699], [-8.266, 1.481, 12.698], [0.003, 1.494, 12.887], [0.002, 4.27, 12.933], [-8.46, 4.184, 12.952], [-3.958, 4.183, 12.952], [-2.116, 1.523, 14.281], [-10.302, 1.523, 14.282], [-6.209, 1.477, 14.4], [-12.421, 0.158, 15.147], [-8.313, 0.122, 15.145], [-4.104, 0.122, 15.145], [-2.045, 4.058, 15.92], [-6.209, 4.059, 15.891], [-10.373, 4.058, 15.921], [-4.112, 1.727, 17.101], [-8.305, 1.727, 17.101], [0.003, 1.739, 17.11], [-4.141, 4.397, 17.582], [-8.276, 4.397, 17.582], [0.003, 4.417, 17.587], [-2.057, 2.874, 18.411], [-6.208, 2.864, 18.386], [-10.36, 2.875, 18.411], [-2.063, 0.189, 18.874], [-6.208, 0.178, 18.848], [-10.354, 0.189, 18.874], [-4.137, 3.223, 20.042], [-8.28, 3.223, 20.042], [0.003, 3.24, 20.055], [-6.208, 1.764, 20.829], [-10.355, 1.786, 20.878], [-2.061, 1.787, 20.878], [-4.124, 0.371, 21.7], [-8.292, 0.371, 21.7], [-12.42, 0.383, 21.736], [-6.208, 3.336, 22.798], [-10.384, 3.352, 22.879], [-2.031, 3.352, 22.879], [-6.208, 0.723, 23.337], [-10.337, 0.759, 23.432], [-2.079, 0.759, 23.431], [-4.126, 4.497, 24.053], [-8.29, 4.497, 24.054], [-12.42, 4.567, 24.103], [-4.147, 1.863, 24.712], [-8.269, 1.863, 24.712], [0.004, 1.864, 24.822]]}}], "notes_on_the_results": {"notes": ["the search could add or remove atoms at the chemical potentials given, as if from a reservoir, and the interface energy includes what that gained; had the two crystals been their only source, with pure elements left over, the same cells would give 2.09 J/m², or less if those elements reacted in turn"]}, "run_times": ["structure search with the learned potential PET-MAD, 2 runs (209 to 218 atoms): 758 to 1,272 s each on 16 vCPUs (AMD EPYC, Intel Xeon).", "r²SCAN relaxation in our DFT code, 2 runs (209 to 218 atoms): 313 to 440 s each on 16 vCPUs (AMD EPYC).", "r²SCAN single point in our DFT code (218 atoms): 1,747 s on 16 vCPUs (AMD EPYC).", "r²SCAN single point in our DFT code (209 atoms): 257 s on 16 vCPUs (AMD EPYC)."]}